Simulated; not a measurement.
{"formula": "NaFe2(HPO4)(PO4)", "space_group": "P-1", "property": "orbital make-up of the electronic states", "method": {"name": "r²SCAN+U (U = 2.5 eV on Fe), with Löwdin's projections of the states", "program": "our DFT code", "known_error": "In our tests on eleven compounds of Cr to Ni, VASP's U, which acts on other orbitals than our DFT code's, gave the d states 1 to 9 points more of the valence edge, in one made the lowest empty state another band's, and moved the d states' centre up by up to 0.4 eV and the anion's p down by up to 0.6 in the five where those were compared, while another choice of orbitals often changes a share by 10 to 60% of itself."}, "notes": ["Our DFT code projects the states on free atoms' orbitals, made orthogonal by Löwdin's method, and our own script averages over energy, so counts and shares are approximate.", "A shell's centre is the mean energy of the middle 80% of its filled states, over all its element's atoms, and its marks are the means around their 10% and 90% points. Its count includes its share of the bonds, so a formally empty shell has one too.", "Energies are from the valence-band top, and states are counted down to −12 eV. A shell may have gaps between its marks, so its centre is a mean and needn't be a level. Weight in a distant band can pull a mark far out, and the centre too.", "The U lowers the filled states of the shell that it acts on and raises the empty ones, so these figures depend on its size.", "The shares of the highest filled and the lowest empty state are means over any states that are degenerate with them. Those within 0.3 eV can differ, since a flatter band nearby can outweigh that state.", "The rest of the states lies in shells that aren't named, such as most elements' outer s, or in no orbital, as between the atoms. At the lowest empty state it is so large that the named shells are a poor description. Most metals' empty p shells aren't projected on, so their neighbours' counts and shares take in part of that weight.", "The remaining notes are on the crystal's structure and ground state.", "In our tests on oxides, the gap in r²SCAN with a U missed measured ones by 0.5 eV on average, and was about as often too wide as too narrow.", "r²SCAN+U can choose the wrong magnetic order, or give one to a crystal that really has none."], "caution": "Some of these results are doubtful; see the notes after them.", "structure": {"cell": {"a": 5.192, "b": 8.501, "c": 8.866, "alpha": 94.53, "beta": 100.69, "gamma": 105.28}, "sites": [["Na", "2i", 0.0745, 0.313, 0.3133], ["Fe", "2i", 0.1839, 0.8804, 0.0931], ["Fe", "2i", 0.2779, 0.396, 0.7271], ["H", "2i", 0.4256, 0.9383, 0.624], ["P", "2i", 0.3517, 0.7473, 0.4263], ["P", "2i", 0.3781, 0.2571, 0.063], ["O", "2i", 0.1001, 0.6005, 0.365], ["O", "2i", 0.2069, 0.2587, 0.899], ["O", "2i", 0.1895, 0.1185, 0.1289], ["O", "2i", 0.3034, 0.8238, 0.584], ["O", "2i", 0.348, 0.7736, 0.9469], ["O", "2i", 0.38, 0.8792, 0.3171], ["O", "2i", 0.3893, 0.3085, 0.5396], ["O", "2i", 0.4167, 0.4178, 0.166]], "relaxed_in": "r²SCAN+U (U = 2.5 eV on Fe)", "starting_structure": "a calculated one from the Materials Project"}, "values": {"filled_shells": {"Fe 3d": {"electrons_per_atom": 6.2, "centre_eV": -3.35, "lower_mark_eV": -6.3, "upper_mark_eV": -0.4}, "H 1s": {"electrons_per_atom": 0.4, "centre_eV": -9.45, "lower_mark_eV": -10.7, "upper_mark_eV": -5.9}, "P 3p": {"electrons_per_atom": 1.1, "centre_eV": -6.84, "lower_mark_eV": -8.3, "upper_mark_eV": -4.1}, "O 2p": {"electrons_per_atom": 5.1, "centre_eV": -4.67, "lower_mark_eV": -8.2, "upper_mark_eV": -2.2}}, "shares_within_0.3_eV_of_the_valence_band_top_percent": {"Fe 3d": 89, "O 2p": 9, "the rest": 2}, "shares_within_0.3_eV_of_the_conduction_band_bottom_percent": {"Fe 3d": 89, "O 2p": 4, "P 3p": 1, "the rest": 6}, "shares_of_the_highest_filled_state_percent": {"Fe 3d": 86, "O 2p": 11, "the rest": 2}, "shares_of_the_lowest_empty_state_percent": {"Fe 3d": 36, "O 2p": 2, "P 3p": 1, "H 1s": 1, "the rest": 60}}, "ground_state": {"method": "r²SCAN+U", "program": "our DFT code", "energy_above_hull_meV_per_atom": 22, "magnetic_order": "ferrimagnetic"}, "notes_on_the_results": {"notes": ["What a shell has below the lowest energy that is counted, as in the 2s bands of N, O and F, is left out, so its count can be short. That limit may run through a band here, so the marks and centres of H 1s may depend on it.", "The remaining notes are on the crystal's structure and ground state.", "Its opposed Fe moments are equal, as in an antiferromagnet, and it counts as ferrimagnetic only because no symmetry relates their sites.", "The electrons with a U may settle in several states, and this is the lowest that a search found in this cell."]}, "run_times": {"this_property": ["Our DFT code, r²SCAN+U single point with density of states (28 atoms, 45 k-points, 588-point k-mesh for the density of states, spin-polarised): 2.7 min on 16 vCPUs (AMD EPYC)."]}}